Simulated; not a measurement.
{"formula": "LiTaOsSn", "space_group": "F-43m", "property": "band gap under pressure", "method": {"name": "r²SCAN, from cells of slightly less and more volume with the shape and atoms relaxed, at 0 K", "program": "dft", "known_error": "In our tests of r²SCAN on nine mostly stiff crystals without moments, the gap's dE/d ln V was on average 1.0 eV from the measured one and its dE/dP 7 meV per GPa, though a soft crystal's error per GPa can be many times that."}, "notes": ["The slopes leave out spin–orbit coupling, which can change them.", "The remaining notes are on the crystal's structure and ground state.", "In an intermetallic compound, boride, carbide or silicide of a transition metal, the gap in r²SCAN can be too wide as well as too narrow."], "caution": "Some of these results are doubtful; see the notes after them.", "structure": {"cell": {"a": 6.32}, "sites": [["Li", "4a", 0, 0, 0], ["Ta", "4c", 0.25, 0.25, 0.25], ["Os", "4b", 0.5, 0.5, 0.5], ["Sn", "4d", 0.75, 0.75, 0.75]], "relaxed_in": "r²SCAN", "starting_structure": "a calculated one from the Open Quantum Materials Database"}, "values": {"gap_slope_with_pressure_meV_per_GPa": -2.8, "gap_slope_with_log_volume_eV": 0.52, "least_direct_gap_slope_with_log_volume_eV": -1.25, "hydrostatic_bulk_modulus_GPa": 188}, "ground_state": {"method": "r²SCAN", "program": "dft", "energy_above_hull_meV_per_atom": 20, "band_gap_eV": 0.83, "band_gap_with_spin_orbit_eV": 0.76, "magnetic_order": "none"}, "notes_on_the_results": {"notes": ["With 2% less and more volume (steps of 0.02 in ln V), and the shape and atoms relaxed, the pressure changes by +3.92 and −3.59 GPa, which is a bulk modulus of 188 GPa.", "The r²SCAN gap changes by −11 meV when squeezed and by +9 meV when stretched, so dE/d ln V is 0.52 eV and dE/dP is −2.8 meV per GPa.", "The least direct gap changes by +25 meV when squeezed and by −26 meV when stretched, so its dE/d ln V is −1.25 eV and its dE/dP is 6.7 meV per GPa.", "A slope of under 1 eV in the volume is within the method's error, so even its sign is unsure."]}, "run_times": {"this_property": ["r²SCAN relaxation in a fixed cell, 3 runs (4 atoms, 9×9×9 k-mesh, 1 step): 7 to 9 s each on 4 vCPUs (Intel Xeon), summing to 25 s.", "r²SCAN single point with band energies, 3 runs (4 atoms, 5×5×5 k-mesh, bands at 35 k-points): 6 s each on 4 vCPUs (Intel Xeon), summing to 18 s.", "Together these used 2.9 vCPU-minutes."]}}